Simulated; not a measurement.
{"formula": "CaCN2", "space_group": "R-3m", "property": "band gap under pressure", "method": {"name": "r²SCAN, from cells of slightly less and more volume with the shape and atoms relaxed, at 0 K", "program": "dft", "known_error": "In our tests of r²SCAN on nine mostly stiff crystals without moments, the gap's dE/d ln V was on average 1.0 eV from the measured one and its dE/dP 7 meV per GPa, though a soft crystal's error per GPa can be many times that."}, "notes": ["The remaining notes are on the crystal's structure and ground state.", "The gap in r²SCAN is typically 20 to 30% too narrow, by our tests."], "caution": "Some of these results are doubtful; see the notes after them.", "structure": {"cell": {"a": 3.683, "c": 14.795}, "sites": [["Ca", "3a", 0, 0, 0], ["C", "3b", 0, 0, 0.5], ["N", "6c", 0, 0, 0.417]], "relaxed_in": "r²SCAN", "starting_structure": "a measured one from the Crystallography Open Database"}, "values": {"gap_slope_with_pressure_meV_per_GPa": 44.3, "gap_slope_with_log_volume_eV": -3.11, "least_direct_gap_slope_with_log_volume_eV": null, "hydrostatic_bulk_modulus_GPa": 70.2}, "ground_state": {"method": "r²SCAN", "program": "dft", "energy_above_hull_meV_per_atom": 0, "band_gap_eV": 3.99, "magnetic_order": "none"}, "notes_on_the_results": {"notes": ["With 2% less and more volume (steps of 0.02 in ln V), and the shape and atoms relaxed, the pressure changes by +1.46 and −1.34 GPa, which is a bulk modulus of 70.2 GPa. Each 1% of volume changes a by 0.46% and c by 0.09%.", "The r²SCAN gap changes by +62 meV when squeezed and by −62 meV when stretched, so dE/d ln V is −3.11 eV and dE/dP is 44.3 meV per GPa.", "The least direct gap changes by −24 meV when squeezed and by −61 meV when stretched. Those make no single slope. The squeezed side alone gives a dE/d ln V of 1.21 eV and the stretched side −3.05, and neither counts as a result."]}, "run_times": {"this_property": ["r²SCAN relaxation in a fixed cell, 5 runs (4 atoms, 700 k-points): from 6 s (1 step) to 13 s (4 steps) on 4 vCPUs (AMD EPYC), summing to 45 s.", "r²SCAN single point with band energies, 3 runs (4 atoms, 196 k-points, bands at 51 k-points): 1 to 4 s each on 4 vCPUs (AMD EPYC), summing to 6 s.", "Together these used 3.4 vCPU-minutes."]}}